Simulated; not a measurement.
{"formula": "Cd2P2Se6", "space_group": "R-3", "property": "spin–orbit splittings at the band edges", "method": {"name": "r²SCAN with spin–orbit coupling", "program": "dft", "known_error": "In our tests on 11 semiconductors with no atom heavier than tellurium, r²SCAN's split-off energies were typically 5% under the measured ones (in Carrier and Wei, arXiv:cond-mat/0403409), while its gaps are usually too narrow, and its spin splittings have had only one test against measurement (Sakano et al., arXiv:1205.3005)."}, "notes": ["The bands, and so the gap, were made self-consistent with spin–orbit coupling, with no atom moved.", "The crystal has an inversion, which with time reversal keeps every level twofold, so no band's spins are split.", "Coordinates of k are in the reciprocal axes of the conventional cell.", "The remaining notes are on the crystal's structure and ground state.", "The gap in r²SCAN+rVV10 is typically 20 to 30% too narrow, by our tests."], "structure": {"cell": {"a": 6.519, "c": 20.222}, "sites": [["Cd", "6c", 0, 0, 0.1721], ["P", "6c", 0, 0, 0.4441], ["Se", "18f", 0.013, 0.3281, 0.5875]], "relaxed_in": "r²SCAN+rVV10", "starting_structure": "a calculated one from the Materials Project"}, "values": {"r²SCAN_gap_without_the_coupling_eV": 1.66, "r²SCAN_gap_with_the_coupling_eV": 1.66, "valence_top_at": "near k = (0.33, 0.33, 0.5)", "conduction_bottom_at": "Γ", "valence_spin_splitting_meV": 0, "valence_spin_splitting_coefficient_α_eV_Å": 0, "conduction_spin_splitting_meV": 0, "conduction_spin_splitting_coefficient_α_eV_Å": 0}, "measured": ["Measured: band gap 2.28 eV (rhombohedral).", "Measured: band gap 2.29 eV."], "ground_state": {"method": "r²SCAN+rVV10", "program": "dft", "energy_above_hull_meV_per_atom": 0, "magnetic_order": "none"}, "notes_on_the_results": {"notes": ["Without the coupling, neither edge is a threefold level that lies clear of the other bands, so no split-off energy is given."]}, "run_times": {"this_property": ["r²SCAN single point (10 atoms, 50 k-points): 6 s on 4 vCPUs (Intel Xeon 6975P-C).", "r²SCAN single point (10 atoms, 196 k-points): 4 s on 16 vCPUs (AMD EPYC).", "r²SCAN single point with band energies, 3 runs (10 atoms, 50 k-points): from 8 s (bands at 26 k-points) to 27 s (bands at 64 k-points) on 4 vCPUs, summing to 51 s.", "r²SCAN+SOC single point with band energies (10 atoms, 50 k-points, with a search for the band edges over many further k-points): 10 s on 16 vCPUs (AMD EPYC).", "Together these used 7.5 vCPU-minutes."]}}